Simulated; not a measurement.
{"formula": "LaAgZnAl2", "space_group": "I-4m2", "property": "optical response and colour of a metal", "method": {"name": "r²SCAN", "program": "dft", "known_error": "In our tests on 21 metals, its reflectance near 633 nm missed the measured one by 4 percentage points in the median, but by 19 to 28 in copper, TiN and AuAl₂, and in an earlier test by 38 in VN."}, "notes": ["The spectrum is that of independent particles, without local fields or spin–orbit coupling. The free electrons' damping isn't calculated, but taken as 0.1 eV. The transitions between bands are smeared by 0.1 eV, and their lifetimes, which would smooth peaks and dips, are left out.", "A reflectance is a flat surface's at normal incidence, and the colour is that of its mirror reflection in daylight. They and ε are means over polarisations. The film is free-standing and has that mean ε, and the sunlight is AM1.5G. The sphere is far smaller than the wavelength, and a value for a range is a mean over photon energy. The dip is the lowest clear local minimum from 390 to 750 nm, and its place is only rough.", "r²SCAN puts the filled d bands of Ag too high, so any transitions from them begin too low, in a true metal by some tenths of an eV. r²SCAN misplaces the f levels of La, so the transitions from or to them are unreliable.", "The lowest plasmon is taken as the first energy at which ε₁ rises through zero with an ε₂ under 2, or under 5 if that zero is sharp. The strongest peak of energy loss can lie far higher. Over 8 eV ε₁ often grazes zero, so the plasmon can be many eV wide, and another zero could have counted. Its energy hasn't been tested against measurement."], "values": {"unscreened_plasma_energy_of_free_electrons_eV": 5.38, "least_unscreened_plasma_energy_over_polarisations_eV": 5.12, "polarisation_of_plasmon_and_onset": "along c", "lowest_plasmon_eV": 12.79, "interband_onset_eV": null, "reflectance_percent": {"450 nm": 56, "550 nm": 54, "633 nm": 50, "650 nm": 49}, "permittivity_at_633_nm": {"ε1": 3.0, "ε2": 18}, "dip_in_reflectance": {"wavelength_nm": 660, "reflectance_percent": 48}, "interband_ε2": {"0.5 eV": 35, "0.75 eV": 25, "1 eV": 21, "1.25 eV": 16, "1.5 eV": 17, "2 eV": 19, "3 eV": 10, "5 eV": 8.2}, "colour_CIELAB": {"L*": 78, "a*": -1, "b*": -2, "C*": 2}, "sunlight_absorbed_by_an_opaque_piece_percent": 41, "daylight_through_a_10_nm_film_percent": 24, "width_of_hyperbolic_range_eV": 0.0, "absorption_of_a_small_sphere_in_water_um2_per_um3": {"400 to 700 nm": 18, "700 to 1350 nm": 7.3}, "mean_interband_ε2_from_800_to_2500_nm": 21}, "structure": {"cell": {"a": 4.425, "c": 10.649}, "sites": [["La", "2a", 0, 0, 0], ["Ag", "2c", 0, 0.5, 0.25], ["Zn", "2d", 0, 0.5, 0.75], ["Al", "4e", 0, 0, 0.3786]], "relaxed_in": "r²SCAN", "starting_structure": "a calculated one from the Alexandria database"}, "ground_state": {"method": "r²SCAN", "program": "dft", "energy_above_hull_meV_per_atom": 39, "magnetic_order": "none"}, "notes_on_the_results": {"notes": ["The free electrons' plasma energy is 5.38 eV (5.1 across c and 5.9 along c). The plasmon is given for light polarised along c, where the crystal conducts best. With the transitions between bands, the lowest plasmon lies at 12.79 eV, where that polarisation's ε₁ rises through zero and ε₂, with the free electrons' part, is 0.60.", "Up to 8 eV, the mean ε₂ of the transitions between bands has a local peak of 19 at 2.1 eV. For light polarised along c, the ε₂ of the transitions between bands is already over 1 at 0.3 eV, the lowest energy that is looked at, so no onset is given. A clear window, in which it stays under 1 just above the plasmon, is looked for only where the plasmon lies under 5 eV.", "At 633 nm, by axis, ε is 5.1 + 20i across c and −1.1 + 14i along c.", "The absorption of a small sphere of it in water has no strong, clear peak between 0.5 and 5 eV, but rises to 64 μm² per μm³ by 5 eV. The sphere's plasmon needs ε₁ near −3.5 and a small ε₂.", "From 1.77 eV to 2.15 eV, ε₁ is negative for one polarisation and positive for another, and that is the widest of several such stretches. But to count as hyperbolic it has to be larger in size than ε₂ in both, and no such range is 0.05 eV wide. Within that stretch it comes nearest at 1.84 eV, where ε is 2.9 + 16i across c and −2.2 + 13i along c."]}, "run_times": {"this_property": ["r²SCAN single point with independent-particle optics (5 atoms, 576 k-points, 68 bands, k·p interpolation between the k-points): 48 s on 4 vCPUs (AMD EPYC)."]}}